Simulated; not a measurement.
{"formula": "Sm5Ge3C", "space_group": "P6_3/mcm", "property": "phonon-limited electrical resistivity", "method": {"name": "An attempt at harmonic phonons and their coupling to the electrons by linear response in r²SCAN, without spin–orbit coupling", "program": "our DFT code", "known_error": "In our tests, several metals that have been made had an imaginary phonon in PBEsol, and of the 48 that didn't, three had one in r²SCAN."}, "notes": ["The remaining notes are on the crystal's structure and ground state.", "Sm is calculated as trivalent, with its 4f electrons held in the core, so their moment and levels are left out. Its PAW file is pslibrary's, regenerated with an added f projector that was set by agreement with VASP."], "structure": {"cell": {"a": 8.674, "c": 6.694}, "sites": [["Sm", "4d", "1/3", "2/3", 0], ["Sm", "6g", 0.2213, 0, 0.25], ["Ge", "6g", 0.5887, 0, 0.25], ["C", "2b", 0, 0, 0]], "relaxed_in": "r²SCAN", "starting_structure": "a calculated one from the Materials Project"}, "values": {"resistivity_300K_microohm_cm": null}, "ground_state": {"method": "r²SCAN", "program": "our DFT code", "energy_above_hull_meV_per_atom": 63, "magnetic_order_without_4f_moments": "none"}, "notes_on_the_results": {"notes": ["No value is given. In r²SCAN it has an imaginary harmonic phonon, of 4.2i meV at q = (0.5, 0, 0) in the reciprocal axes of the cell that is given. The crystal may distort, or be held by its atoms' own motion, or the functional may be wrong. A mode this small can also come from too few k-points. In that phonon, Sm has 50% of the atoms' mean square displacement and Ge 50%. That displacement is 59% along c and 41% in the plane of a and b. Of the mean square motion between Sm and its nearest neighbours (Ge, Sm and C), 1% is along the bonds and the rest across them."]}, "run_times": {"this_property": ["Our DFT code, r²SCAN single point (18 atoms, 36 k-points): 14 s on 4 vCPUs (Intel Xeon).", "Our DFT code, r²SCAN single point (18 atoms, 288 k-points): 15 s on 16 vCPUs (Intel Xeon).", "Our DFT code, r²SCAN relaxation (18 atoms, 150 k-points, 2 steps): 26 s on 16 vCPUs (Intel Xeon).", "Our DFT code, r²SCAN DFPT electron–phonon coupling with its ground state, Boltzmann resistivity and Eliashberg equations, stopped early after an imaginary phonon (18 atoms, 4×4×4 k-mesh, 2×2×2 q-mesh): 5.4 min on 60 vCPUs (Intel Xeon).", "Together these used 5.6 vCPU-hours."]}}